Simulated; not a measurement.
{"formula": "NbRh3", "space_group": "Pm-3m", "property": "relaxed structure and ground state", "method": {"name": "PBE", "program": "dft", "in_general": "The crystal is relaxed with density functional theory in a plane-wave PAW code, using PBE, a GGA functional, with spin. DFT starts from a learned potential's guess (PET-MAD or PET-OMat) where that lies near the starting structure, and from the starting structure too where the guess goes far. A few collinear magnetic orders are tried wherever a moment survives, and the relaxation keeps the starting symmetry unless such an order lowers it. All this is at 0 K, for perfectly ordered crystals, without zero-point energy, spin–orbit coupling, a Hubbard U or long-range dispersion forces."}, "values": {"volume_Å3_per_atom": 14.73, "density_g_per_cm3": 11.32, "formation_energy_eV_per_atom": -0.534, "band_gap_eV": 0.0, "magnetic_order": "none"}, "structure": {"cell": {"a": 3.891}, "sites": [["Nb", "1a", 0, 0, 0], ["Rh", "3c", 0, 0.5, 0.5]], "relaxed_in": "PBE", "starting_structure": "a measured one from the Crystallography Open Database", "before_relaxation": {"space_group": "Pm-3m", "cell": {"a": 3.857}, "sites": [["Nb", "1a", 0, 0, 0], ["Rh", "3c", 0, 0.5, 0.5]]}}, "measured": ["Measured at an unlisted temperature: a = 3.857 Å (Transactions of the Metallurgical Society of AIME 230, 1250, 1964; COD 1539040). The relaxed volume is 2.7% larger."], "notes_on_the_results": {"notes": ["Relaxed NbRh₃: space group Pm-3m, 4 atoms in the primitive cell, 14.73 Å³ per atom, 11.32 g/cm³", "Neighbours: Nb has 12 Rh at 2.75 Å [cuboctahedron]. Rh has 4 Nb at 2.75 Å and 8 Rh at 2.75 Å [cuboctahedron]. The shortest Nb–Nb distance is 3.89 Å.", "Formation energy: −0.534 eV per atom, from bcc Nb (space group Im-3m) and fcc Rh (space group Fm-3m).", "Magnetism: no moments. No lower state came from starting with parallel spins.", "Band gap (PBE): none, so it is a metal. The density of states at the Fermi level, averaged over about 0.1 eV, is 0.56 per eV per atom."]}, "run_times": {"this_calculation": ["PBE single point, 4 runs (4 atoms): from 3 s (9×9×9 k-mesh, spin-polarised, light settings) to 8 s (9×9×9 k-mesh, light settings) on 4 vCPUs, summing to 25 s.", "PBE relaxation, 2 runs (4 atoms): 10 s (686 k-points, 5 steps) and 24 s (3,456 k-points, 4 steps) on 4 vCPUs (Intel Xeon).", "PBE single point with band energies (4 atoms, 686 k-points, bands at 140 k-points): 10 s on 4 vCPUs (Intel Xeon).", "Together these used 4.6 vCPU-minutes."]}}